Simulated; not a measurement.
{"formula": "SrCaCu2F8", "space_group": "I-4", "property": "band gap and magnetic moments under pressure", "method": {"name": "r²SCAN, from cells of slightly less and more volume with the shape and atoms relaxed, at 0 K", "program": "dft", "known_error": "In our tests of r²SCAN on nine mostly stiff crystals without moments, the gap's dE/d ln V was on average 1.0 eV from the measured one and its dE/dP 7 meV per GPa, though a soft crystal's error per GPa can be many times that, and those tests say nothing of a magnet's slopes."}, "notes": ["The remaining notes are on the crystal's structure and ground state.", "r²SCAN can choose the wrong magnetic order, or give one to a crystal that really has none."], "caution": "The crystal's structure or ground state is in some doubt; see the notes after the results.", "values": {"gap_slope_with_pressure_meV_per_GPa": 31.5, "gap_slope_with_log_volume_eV": -2.13, "least_direct_gap_slope_with_log_volume_eV": -3.19, "log_moment_slope_with_log_volume": -0.07, "hydrostatic_bulk_modulus_GPa": 67.5}, "structure": {"cell": {"a": 5.539, "c": 10.559}, "sites": [["Sr", "2a", 0, 0, 0], ["Ca", "2c", 0, 0.5, 0.25], ["Cu", "2b", 0, 0, 0.5], ["Cu", "2d", 0, 0.5, 0.75], ["F", "8g", 0.1286, 0.2946, 0.4405], ["F", "8g", 0.1558, 0.7864, 0.8034]], "relaxed_in": "r²SCAN", "starting_structure": "a calculated one from the Alexandria database"}, "ground_state": {"method": "r²SCAN", "program": "dft", "energy_above_hull_meV_per_atom": 80, "band_gap_eV": 1.91, "magnetic_order": "ferrimagnetic"}, "notes_on_the_results": {"notes": ["With 2% less and more volume (steps of 0.02 in ln V), and the shape and atoms relaxed, in the same magnetic order, the pressure changes by +1.38 and −1.32 GPa, which is a bulk modulus of 67.5 GPa. Each 1% of volume changes a by 0.12% and c by 0.77%.", "The r²SCAN gap changes by +44 meV when squeezed and by −41 meV when stretched, so dE/d ln V is −2.13 eV and dE/dP is 31.5 meV per GPa.", "The least direct gap changes by +68 meV when squeezed and by −60 meV when stretched, so its dE/d ln V is −3.19 eV and its dE/dP is 47.2 meV per GPa.", "The integral of the spin density's size, which is 0.18 μB per atom, changes by +0.15% when squeezed and by −0.11% when stretched, so d ln m/d ln V is −0.07.", "The remaining notes are on the crystal's structure and ground state.", "Its opposed Cu moments are equal, as in an antiferromagnet, and it counts as ferrimagnetic only because no symmetry relates their sites.", "Without a U, the gap in r²SCAN of a compound with moments on an open d shell can be several times too narrow."]}, "run_times": {"this_property": ["r²SCAN relaxation in a fixed cell, 7 runs (12 atoms, 245 k-points, spin-polarised): from 17 s (2 steps) to 27 s (4 steps) on 16 vCPUs (AMD EPYC), summing to 2.4 min.", "r²SCAN single point with band energies, 3 runs (12 atoms, 245 k-points, bands at 26 k-points, spin-polarised): 12 to 14 s each on 16 vCPUs (AMD EPYC), summing to 39 s.", "Together these used 49 vCPU-minutes."]}}